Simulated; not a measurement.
{"formula": "La2NiIr3Sn4", "space_group": "P-4m2", "property": "relaxed structure and formation energy", "method": {"name": "r²SCAN", "program": "dft", "known_error": "On magnetic metals in our tests, it missed measured formation enthalpies by 0.08 eV per atom and volumes by 2% on average. Its competing phases and elements may have used any of our builds. Put on one zero, their energies agreed within 0.13 meV per atom in nine of ten, but about one magnetic run in fifty ended in another state."}, "notes": ["A learned potential took the relaxation's first steps, and DFT finished it. No distortion of lower symmetry was looked for, except any that an order of spins or orbitals brings, so the crystal may be unstable against one.", "The hull is built from a list of measured and predicted phases of these elements, in the same method. Most of those were relaxed by a learned potential and then loosely by DFT, which in a few left the potential's cell as it was.", "In our tests the cohesive energies of 22 transition metals missed by 0.4 eV per atom on average, and a compound carries its elements' errors in proportion.", "The states at the Fermi level are averaged over about 0.1 eV.", "A label such as Ir1 counts that element's sites, in the structure's order.", "The formation energy is relative to double hcp La, ferromagnetic fcc Ni, fcc Ir and grey Sn.", "Our list of phases has no other structure of this formula, so none was compared.", "r²SCAN puts grey tin, the reference for Sn, about 0.1 eV per atom too far below white tin, the metal (against the real difference in Mehl et al., arXiv:2010.07168). So a metal's formation energy can be about 0.1 eV too high for each Sn atom, as our fit to measured intermetallics also finds, with a wide scatter. That changes its energy above the hull only where elemental Sn is a competing phase."], "caution": "Some of these results are doubtful; see the notes after them.", "structure": {"cell": {"a": 4.506, "c": 10.733}, "sites": [["La", "2g", 0, 0.5, 0.2483], ["Ni", "1a", 0, 0, 0], ["Ir", "1b", 0.5, 0.5, 0], ["Ir", "2g", 0, 0.5, 0.633], ["Sn", "1c", 0.5, 0.5, 0.5], ["Sn", "1d", 0, 0, 0.5], ["Sn", "2g", 0, 0.5, 0.8752]], "relaxed_in": "r²SCAN", "before_relaxation": {"source": "a calculated one from the Alexandria database", "space_group": "P-4m2", "cell": {"a": 4.552, "c": 10.73}, "sites": [["La", "2g", 0, 0.5, 0.2478], ["Ni", "1a", 0, 0, 0], ["Ir", "1b", 0.5, 0.5, 0], ["Ir", "2g", 0, 0.5, 0.6332], ["Sn", "1c", 0.5, 0.5, 0.5], ["Sn", "1d", 0, 0, 0.5], ["Sn", "2g", 0, 0.5, 0.8769]]}}, "values": {"formation_energy_eV_per_atom": -0.632, "energy_above_hull_meV_per_atom": 29, "cohesive_energy_eV_per_atom": 5.32, "band_gap_eV": 0.0, "states_at_fermi_level_per_eV_per_atom": 0.59, "unenhanced_sommerfeld_coefficient_mJ_per_K2_per_mol_of_atoms": 1.39, "density_g_per_cm3": 10.57, "volume_Å3_per_atom": 21.8, "magnetic_order": "antiferromagnetic", "kind_of_order_is_decided_in_this_method": true, "net_moment_μB_per_formula_unit": 0.0, "dimensions_of_bonding": 3, "is_polar": false, "nearest_neighbours_Å": {"Ir–Sn": 2.6, "Ni–Sn": 2.62, "La–Ir": 3.43}, "neighbours": {"La": "6 Ir (4 at 3.43 and 2 at 3.49 Å), 8 Sn (4 at 3.45 and 4 at 3.52 Å) and 2 Ni at 3.49 Å [1 more Sn at 4.00 Å]", "Ni": "4 Sn at 2.62 Å, 4 Ir at 3.19 Å and 4 La at 3.49 Å", "Ir1": "4 Sn at 2.62 Å, 4 Ni at 3.19 Å and 4 La at 3.49 Å", "Ir2": "5 Sn (1 at 2.60 and 4 at 2.67 Å) and 4 La at 3.43 Å", "Sn1 and Sn2": "4 Ir at 2.67 Å, 4 Sn at 3.19 Å and 4 La at 3.52 Å [distorted cuboctahedron]", "Sn3": "3 Ir (1 at 2.60 and 2 at 2.62 Å), 2 Ni at 2.62 Å and 4 La at 3.45 Å [1 more La at 4.00 Å]"}, "lowest_mixture_of_other_formulas": [{"formula": "LaIr2Sn2", "space_group": "P4/nmm", "share_of_atoms": 0.5, "formation_energy_eV_per_atom": -0.68, "structure_is_by_analogy": true}, {"formula": "LaNiIrSn2", "space_group": "P4/nmm", "share_of_atoms": 0.5, "formation_energy_eV_per_atom": -0.643, "structure_is_from": "OQMD"}], "energy_above_that_mixture_meV_per_atom": 29}, "notes_on_the_results": {"notes": ["Only some starts reach its moments, and DFT often gives such a metal moments that the real one lacks, so this one's may not be real.", "Its bands and formation energy have no values with spin–orbit coupling, since the further runs for that didn't find the crystal's magnetic state again. Those runs have no gap, with the coupling or without it."]}, "run_times": {"relaxation_and_ground_state": ["The learned potential PET-OMat, first guess at the structure, which DFT may not use (10 atoms): 7 s on 4 vCPUs (AMD EPYC).", "r²SCAN single point, 11 runs: from 13 s (10 atoms, 144 k-points, light settings) to 91 s (20 atoms, 72 k-points, spin-polarised, light settings) on 4 vCPUs (AMD EPYC), summing to 8.1 min.", "r²SCAN single point, 3 runs (20 atoms, spin-polarised): from 28 s (72 k-points, light settings) to 72 s (256 k-points) on 16 vCPUs (AMD EPYC), summing to 2.3 min.", "r²SCAN relaxation, 3 runs: from 13 s (10 atoms, 192 k-points, 5 steps) to 59 s (20 atoms, 98 k-points, spin-polarised, 6 steps) on 16 vCPUs (AMD EPYC), summing to 88 s.", "r²SCAN single point with band energies (20 atoms, 256 k-points, bands at 75 k-points, spin-polarised): 1.7 min on 16 vCPUs (AMD EPYC).", "r²SCAN single point with density of states, 2 runs (20 atoms, 50 k-points, 400-point k-mesh for the density of states, spin-polarised): 36 to 41 s each on 16 vCPUs (AMD EPYC).", "r²SCAN+SOC single point with density of states (20 atoms, 50 k-points, 400-point k-mesh for the density of states): 1.7 min on 16 vCPUs (AMD EPYC).", "Together these used 2.8 vCPU-hours."]}}